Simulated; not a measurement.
{"formula": "AgAl5Te8", "space_group": "F-43m", "property": "band gap under pressure", "method": {"name": "r²SCAN+rVV10, from cells of slightly less and more volume with the shape and atoms relaxed, at 0 K", "program": "dft", "known_error": "In our tests of r²SCAN on nine mostly stiff crystals without moments, the gap's dE/d ln V was on average 1.0 eV from the measured one and its dE/dP 7 meV per GPa, though a soft crystal's error per GPa can be many times that."}, "notes": ["The slopes leave out spin–orbit coupling, which can change them.", "The remaining notes are on the crystal's structure and ground state.", "r²SCAN+rVV10 puts Cu's and Ag's filled d levels too high, so such a compound's gap is typically 0.6 to 1.1 eV too narrow, and can close."], "caution": "The crystal's structure or ground state is in some doubt; see the notes after the results.", "values": {"gap_slope_with_pressure_meV_per_GPa": 53.0, "gap_slope_with_log_volume_eV": -2.98, "least_direct_gap_slope_with_log_volume_eV": -3.57, "hydrostatic_bulk_modulus_GPa": 56.2}, "structure": {"cell": {"a": 11.607}, "sites": [["Ag", "4a", 0, 0, 0], ["Al", "4c", 0.25, 0.25, 0.25], ["Al", "16e", 0.6318, 0.6318, 0.6318], ["Te", "16e", 0.3837, 0.3837, 0.3837], ["Te", "16e", 0.8661, 0.8661, 0.8661]], "relaxed_in": "r²SCAN+rVV10", "starting_structure": "a calculated one from the Alexandria database"}, "ground_state": {"method": "r²SCAN+rVV10", "program": "dft", "energy_above_hull_meV_per_atom": 68, "band_gap_eV": 0.41, "band_gap_with_spin_orbit_eV": 0.34, "magnetic_order": "none"}, "notes_on_the_results": {"notes": ["With 2% less and more volume (steps of 0.02 in ln V), and the shape and atoms relaxed, the pressure changes by +1.18 and −1.07 GPa, which is a bulk modulus of 56.2 GPa.", "The r²SCAN+rVV10 gap changes by +59 meV when squeezed and by −60 meV when stretched, so dE/d ln V is −2.98 eV and dE/dP is 53.0 meV per GPa.", "The least direct gap changes by +71 meV when squeezed and by −72 meV when stretched, so its dE/d ln V is −3.57 eV and its dE/dP is 63.6 meV per GPa.", "The remaining notes are on the crystal's structure and ground state.", "Another structure of this formula, one built by analogy with a form of AgIn₅Te₈, in space group C2, lies 66 meV per atom below the crystal."]}, "run_times": {"this_property": ["r²SCAN+rVV10 relaxation in a fixed cell, 3 runs (14 atoms, 5×5×5 k-mesh): from 12 s (1 step) to 20 s (4 steps) on 16 vCPUs (Intel Xeon), summing to 50 s.", "r²SCAN+rVV10 single point with band energies, 3 runs (14 atoms, 4×4×4 k-mesh, bands at 10 k-points): 13 s each on 4 vCPUs (Intel Xeon), summing to 39 s.", "Together these used 16 vCPU-minutes."]}}